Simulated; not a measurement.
{"property": "XPS core-level shifts at a defect", "host": "monoclinic HfO₂", "formula": "HfO2", "space_group": "P2_1/c", "defect": "Ag on a site of Hf", "symbol": "Ag_Hf(-1)", "charge": -1, "series": ["Core-level shifts of Ag in monoclinic HfO₂", "Core-level shifts of the host's atoms around a guest on a site of Hf in monoclinic HfO₂"], "method": "Every value is calculated by DFT, and not measured, in the plane-wave PAW program VASP 6.6.1. The cell has 144 sites, on a lattice from r²SCAN in our DFT code, with one mean-value k-point, a cutoff of 410 eV and the PAW files Ag, Hf_sv_GW and O. The start is the lowest state of this charge in an earlier search of many sites, shapes and spins, in r²SCAN and HSE06. Its relaxation is in the meta-GGA r²SCAN, as a closed shell. That state's bonds, charges and core levels are used to choose at most three atoms, within 5.5 Å of the defect. On that structure, r²SCAN, the screened hybrid HSE06 and the GGA PBEsol give each one's binding energy as the difference of two total energies (ΔSCF), without and with a whole core hole. Its electron leaves the cell, the valence electrons relax, and the atoms and the other core electrons are held. The hole has no spin, and there is no spin–orbit coupling. Such an energy holds a constant of the PAW file, so only its shift is given, from a reference in the same supercell. Our own code aligns each cell with the perfect one by its far atoms' core levels, and takes out the potential of a charged defect's images, as Kumagai and Oba's point charges (Phys. Rev. B 89, 195205) in the crystal's calculated static permittivity. Bader charges are from critic2, with the smooth valence density summed in the whole density's basins, so they can differ from all-electron ones. The warm-ups start from neutral atoms' density, which in a charged cell draws a harmless warning from VASP's mixer (BRMIX).", "definitions": "A positive shift is to a higher binding energy. It's that between two peaks of one sample, with one Fermi level, in the limit of few defects. A defect that moves the Fermi level also moves all the peaks together, which isn't counted. A charged defect's own potential is counted, with no screening by free carriers or by a nearby defect of the other sign. The initial-state part is from the Kohn–Sham core level in the ground state, and the screening part is the rest, which is negative where the electrons screen the hole better than at the reference. The final state is the one that an SCF with a closed shell reached, and there are no satellites, widths or intensities. Few atoms lie beside a dilute defect, so a shift doesn't show that its peak could be seen. A small v is a vacancy.", "lab_check": "This method missed its lab check, whose mark was a mean miss of 25%. On 36 shifts of a host's atom with one or two known bonds changed, r²SCAN's mean miss was 0.63 eV, or 56% of the measured shifts' mean size (59% in HSE06 and 52% in PBEsol). Of the 34 that were measured at 0.3 eV or more, it gave 33 the right sign and 1 almost no shift, but it gave the smaller shift of Si–H in silicon the wrong sign. All are lines of O, C, Si, Ge or As, so no metal's line was checked, and none was measured at a lone defect in a bulk crystal. They are of the same bond at a surface, at an interface or in a film, where its strain, screening and charge differ. Our shift was too large in 13 of the 14 where our defect was charged (mostly O–H), and too small in 15 of the 22 where it was neutral. On 6 shifts between two forms of a guest, mostly in heavily doped or implanted samples, r²SCAN's mean miss was 2.55 eV (89%), with every sign right. Most of that miss is from two shifts in SiO₂ between forms of opposite charge, which it made about 2.5 times too large.", "known_error": "In our tests in r²SCAN, a cell about twice as large moved 35 shifts at 16 charged defects by a mean 0.02 eV (1.5% of their mean size) and at most 0.08, and 12 shifts at 6 neutral ones by a mean 0.04 eV (6%) and at most 0.15, at a deep defect in silicon. A cutoff of 600 eV with harder PAW files for the light elements moved 20 shifts by a mean 0.01 eV (0.7%). Like atoms' core levels in the perfect cells differ by up to 0.04 eV, and mostly by under 0.01, so a shift of under 0.1 eV means little. Searching 47 defects again, with three times the random moves, found a state that was over 0.1 eV lower at 5 of their 154 stable charges (3%), all in oxides.", "lines": [{"line": "Ag 3d", "atom": "Ag1", "which": "the defect's own Ag", "neighbours_in_r²SCAN": "4 O at 1.96 to 2.04 Å", "Bader_charge_in_r²SCAN_e": 1.2, "against": "the line of Ag_Hf(-3) in the same crystal", "note": "With the hole the lowest empty level lies only 0.04 eV in r²SCAN and 0.19 eV in HSE06 above the highest filled one, at this k-point, and the far atoms feel only part of the charge that they do of a hole in the perfect crystal (51% in r²SCAN). So some charge may have fallen towards that hole, or another final state may lie close by, and this shift is less sure.", "shift_eV": {"r²SCAN": 4.14, "HSE06": 4.73}, "no_value": {"PBEsol": "With the core hole, the far atoms feel about half of the usual charge or less, by a rough test of ours. So unless a filled defect level is only polarised, the valence band may have given the defect much of an electron, leaving a hole spread over the cell, whose energy this cell can't give."}, "agreement_between_methods": "The two methods agree on the sign. They span 0.59 eV, or 13% of their mean size.", "parts_in_r²SCAN_eV": {"initial_state": 6.18, "screening": -2.04}, "alignment_and_images_included_in_r²SCAN_eV": 0.38, "reference_sites_in_r²SCAN": [{"neighbours": "7 O at 2.25 to 2.52 Å", "Bader_charge_e": 0.7}]}, {"line": "O 1s", "atom": "O2", "which": "the O whose bonds the defect changes most, or one of several such, which is on or near a site of its own, 2.0 Å from the nearest part of the defect", "neighbours_in_r²SCAN": "1 Ag at 1.96 Å and 2 Hf at 2.03 to 2.16 Å", "Bader_charge_in_r²SCAN_e": -1.11, "against": "the line of O on the same kind of site in the perfect crystal", "shift_eV": {"r²SCAN": -0.27, "HSE06": -0.21, "PBEsol": -0.25}, "shift_from_the_mean_line_of_all_its_sites_eV": {"r²SCAN": -0.52, "HSE06": -0.47, "PBEsol": -0.48}, "agreement_between_methods": "The three methods agree on the sign. They span 0.06 eV, or 25% of their mean size.", "parts_in_r²SCAN_eV": {"initial_state": 0.38, "screening": -0.65}, "alignment_and_images_included_in_r²SCAN_eV": -0.21, "reference_sites_in_r²SCAN": [{"share": 0.5, "neighbours": "4 Hf at 2.14 to 2.25 Å", "Bader_charge_e": -1.35, "shift_from_the_mean_eV": 0.24}, {"is_this_atom's": true, "share": 0.5, "neighbours": "3 Hf at 2.04 to 2.14 Å", "Bader_charge_e": -1.29, "shift_from_the_mean_eV": -0.24}]}, {"line": "O 1s", "atom": "O8", "which": "of the O at and around the defect, the one with the largest initial-state shift, which is on or near a site of its own, 3.0 Å from the nearest part of the defect", "neighbours_in_r²SCAN": "3 Hf at 2.04 to 2.16 Å", "Bader_charge_in_r²SCAN_e": -1.31, "against": "the line of O on the same kind of site in the perfect crystal", "shift_eV": {"r²SCAN": -1.0, "HSE06": -1.04, "PBEsol": -0.98}, "shift_from_the_mean_line_of_all_its_sites_eV": {"r²SCAN": -0.76, "HSE06": -0.78, "PBEsol": -0.74}, "agreement_between_methods": "The three methods agree on the sign. They span 0.06 eV, or 6% of their mean size.", "parts_in_r²SCAN_eV": {"initial_state": -0.94, "screening": -0.06}, "alignment_and_images_included_in_r²SCAN_eV": -0.21, "reference_sites_in_r²SCAN": [{"is_this_atom's": true, "share": 0.5, "neighbours": "4 Hf at 2.14 to 2.25 Å", "Bader_charge_e": -1.35, "shift_from_the_mean_eV": 0.24}, {"share": 0.5, "neighbours": "3 Hf at 2.04 to 2.14 Å", "Bader_charge_e": -1.29, "shift_from_the_mean_eV": -0.24}]}], "structure_in_r²SCAN": {"shape": "One Ag lies 0.69 Å from a 7-fold site of Hf, with 4 O at 1.96 to 2.04 Å.", "largest_force_eV_per_Å": 0.03, "triplet_above_the_closed_shell_at_this_structure_and_k_point_eV": 1.59, "nearest_and_most_shifted_atoms": {"columns": "atom, x, y and z (Å from the defect's middle), Bader charge (e), and initial-state shift (eV; Ag 3d, Hf 4f and O 1s) from its own site in the perfect crystal, or for one of the defect's own atoms from its reference", "rows": ["Ag1 0.000 0.000 0.000 +1.20 +6.18", "O2 -0.868 1.760 0.021 -1.11 +0.38", "O3 -1.532 -0.941 -0.828 -1.11 +0.51", "O4 0.979 -1.541 0.821 -1.19 +0.36", "O5 1.400 1.069 1.038 -1.19 +0.63", "O6 -0.449 0.705 -2.689 -1.23 -0.87", "O7 1.488 -1.626 -1.880 -1.29 -0.75", "O8 2.027 1.278 -1.729 -1.31 -0.94", "Hf9 -0.173 2.269 2.003 +2.64 -0.05", "O10 -1.324 0.711 2.671 -1.30 -0.07", "O11 -1.865 -1.894 1.722 -1.30 -0.11", "Hf12 2.094 -0.414 2.451 +2.64 -0.08", "Hf13 -2.091 -0.334 -2.791 +2.64 -0.40", "Hf14 2.513 -2.541 -0.247 +2.65 -0.31", "Hf15 2.469 2.610 -0.249 +2.65 -0.26", "Hf16 -0.149 -3.001 1.999 +2.64 -0.17", "Hf17 0.733 2.173 -3.215 +2.63 -0.54", "Hf18 2.876 -0.358 -2.768 +2.66 -0.40"]}, "references": {"Ag_Hf(-3)": "One Ag lies on a 7-fold site of Hf, with 7 O at 2.25 to 2.52 Å."}, "primitive_cell_Å": ["5.1136 0.0000 -0.0068", "0.0000 5.1816 0.0000", "-0.8647 0.0000 5.2237"], "supercell_matrix": [[-1, 2, -1], [1, 2, 1], [2, -1, -1]], "nearest_image_Å": 12.4}, "run_times": ["r²SCAN relaxation in VASP, with core levels and a triplet's single point, 2 runs (144 atoms): 773 to 951 s each on 16 vCPUs (AMD EPYC, Intel Xeon).", "r²SCAN relaxation of the perfect cell in VASP, with core levels and Bader charges (144 atoms): 341 s on 16 vCPUs (AMD EPYC).", "r²SCAN single point in VASP, and its Bader charges in critic2, 3 runs (144 atoms): 256 to 441 s each on 16 vCPUs (AMD EPYC).", "r²SCAN single points without a core hole and with each, in VASP, from a semilocal warm-up, 3 runs (144 atoms): 441 to 1,376 s each on 16 vCPUs (AMD EPYC).", "HSE06 single point without a core hole, in VASP, from a semilocal warm-up, 3 runs (144 atoms): 1,096 to 1,906 s each on 16 vCPUs (AMD EPYC, Intel Xeon).", "HSE06 single point with a core hole, in VASP, from a semilocal warm-up, 6 runs (144 atoms): 1,254 to 4,487 s each on 16 vCPUs (AMD EPYC, Intel Xeon).", "PBEsol single points without a core hole and with each, in VASP, from a semilocal warm-up, 3 runs (144 atoms): 341 to 652 s each on 16 vCPUs (AMD EPYC).", "PBEsol single point without a core hole, in VASP, from a semilocal warm-up (144 atoms): 222 s on 16 vCPUs (AMD EPYC)."]}